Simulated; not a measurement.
{"formula": "YWN3", "space_group": "C2/m", "property": "relaxed structure and formation energy", "method": {"name": "r²SCAN", "program": "our DFT code", "known_error": "On compounds other than oxides and halides in our tests, it missed measured formation enthalpies by 0.06 eV per atom and volumes by 1.6% on average. Its competing phases and elements may have used any of our builds. Put on one zero, their energies agreed within 0.13 meV per atom in nine of ten, but about one magnetic run in fifty ended in another state."}, "notes": ["A learned potential took the relaxation's first steps, and DFT finished it. No distortion of lower symmetry was looked for, except any that an order of spins or orbitals brings, so the crystal may be unstable against one.", "The values with spin–orbit coupling rest on a further run, with no atom moved. All the others leave it out. In our tests on six compounds, our DFT code and VASP differed by 0.01 eV per atom on average in the coupling's effect on the formation energy.", "The hull is built from a list of measured and predicted phases of these elements, in the same method. Most of those were relaxed by a learned potential and then loosely by DFT, which in a few left the potential's cell as it was.", "In our tests the cohesive energies of 22 transition metals missed by 0.4 eV per atom on average, and a compound carries its elements' errors in proportion.", "A label such as N1 counts that element's sites, in the structure's order.", "The formation energy is relative to hcp Y (ferromagnetic in r²SCAN, unlike the real metal; the moments lower that metal by about 40 meV per Y atom), bcc W and N₂ molecules."], "structure": {"cell": {"a": 13.776, "b": 3.535, "c": 5.928, "beta": 93.2}, "sites": [["Y", "4i", 0.1424, 0, 0.3755], ["W", "4i", 0.418, 0, 0.1855], ["N", "4i", 0.0349, 0, 0.72], ["N", "4i", 0.3123, 0, 0.3588], ["N", "4i", 0.3843, 0, 0.887]], "relaxed_in": "r²SCAN", "before_relaxation": {"source": "a calculated one from the Alexandria database", "space_group": "C2/m", "cell": {"a": 13.876, "b": 3.566, "c": 5.961, "beta": 93.18}, "sites": [["Y", "4i", 0.1422, 0, 0.3787], ["W", "4i", 0.4187, 0, 0.1846], ["N", "4i", 0.0351, 0, 0.719], ["N", "4i", 0.3116, 0, 0.3565], ["N", "4i", 0.3853, 0, 0.8843]]}}, "values": {"formation_energy_eV_per_atom": -1.148, "energy_above_hull_meV_per_atom": 75, "cohesive_energy_eV_per_atom": 6.44, "band_gap_eV": 0.88, "gap_is_direct": false, "least_direct_gap_eV": 1.05, "density_g_per_cm3": 7.25, "volume_Å3_per_atom": 14.41, "magnetic_order": "none", "formation_energy_with_spin_orbit_eV_per_atom": -1.137, "band_gap_with_spin_orbit_eV": 0.87, "least_direct_gap_with_spin_orbit_eV": 1.03, "dimensions_of_bonding": 3, "is_polar": false, "nearest_neighbours_Å": {"W–N": 1.8, "Y–N": 2.35}, "neighbours": {"Y": "7 N at 2.35 to 2.59 Å, 4 W (2 at 3.29 and 2 at 3.68 Å) and 4 Y (2 at 3.53 and 2 at 3.69 Å)", "W": "4 N (1 at 1.80, 1 at 1.83 and 2 at 1.95 Å), 3 W (1 at 3.24 and 2 at 3.53 Å) and 2 Y at 3.29 Å", "N1": "2 W at 1.95 Å (130° apart) and 2 Y at 2.48 and 2.59 Å", "N2": "1 W at 1.83 Å and 3 Y (1 at 2.35 and 2 at 2.43 Å)", "N3": "1 W at 1.80 Å and 2 Y at 2.37 Å"}, "lowest_mixture_of_other_formulas": [{"formula": "W2N3", "space_group": "Cm", "share_of_atoms": 0.5, "formation_energy_eV_per_atom": -0.562, "structure_is_from": "the Materials Project"}, {"formula": "YN", "space_group": "Fm-3m", "share_of_atoms": 0.4, "formation_energy_eV_per_atom": -1.959, "structure_is_from": "the Materials Project"}, {"formula": "N2", "space_group": "Pa-3", "share_of_atoms": 0.1, "formation_energy_eV_per_atom": -0.016, "structure_is_from": "the Materials Project"}], "energy_above_that_mixture_meV_per_atom": -82}, "notes_on_the_results": {"notes": ["Through its 7 N, Y shares edges with 5 Y and 2 W, and corners with 5 W. Through its 4 N, W shares edges with 2 Y, and corners with 5 Y and 2 W (W–N–W 130°).", "The crystal lies 75 meV per atom above another structure of this formula, one from our own calculations in space group Pnma. That structure has a formation energy of −1.223 eV per atom and 14.8 Å³ per atom, and is listed with 20 atoms in its primitive cell. On its own mesh of k-points, that structure's gap is 2.4 eV in r²SCAN.", "No moments survive from a start with parallel spins.", "The band gap is indirect, from a point near k = (0.39, 0.15, −0.25) to a point near k = (0, 0.5, 0). The least direct gap lies at a point near k = (0.06, 0.48, −0.02). Here k is in the reciprocal axes of the conventional cell.", "At its size, the gap in r²SCAN is typically 20 to 40% too narrow, by our tests, and can be under half the real one."]}, "run_times": {"relaxation_and_ground_state": ["The learned potential PET-MAD, first guess at the structure, which DFT may not use (10 atoms): 17 s on 4 vCPUs (AMD EPYC).", "Our DFT code, r²SCAN single point, 3 runs (10 atoms): from 5 s (120 k-points) to 7 s (288 k-points) on 4 vCPUs (AMD EPYC), summing to 18 s.", "Our DFT code, r²SCAN relaxation (10 atoms, 150 k-points, 8 steps): 10 s on 16 vCPUs (Intel Xeon).", "Our DFT code, r²SCAN single point with band energies (10 atoms, 162 k-points, bands at 227 k-points): 6 s on 16 vCPUs (Intel Xeon).", "Our DFT code, r²SCAN single point with band energies, 2 runs (10 atoms, 162 k-points): 7 s (bands at 39 k-points) and 7 s (bands at 15 k-points) on 4 vCPUs (AMD EPYC).", "Our DFT code, r²SCAN+SOC single point with band energies (10 atoms, 120 k-points, bands at 14 k-points): 10 s on 16 vCPUs (Intel Xeon).", "Together these used 10 vCPU-minutes."]}}